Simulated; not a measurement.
{"formula": "FeMoTe2", "space_group": "P3m1", "property": "altermagnetism and spin splitting", "method": {"name": "r²SCAN+rVV10", "program": "dft", "known_error": "Its classing of a given order agreed with a second analysis for all 137 antiferromagnets in our tests, so it is as sure as the calculated order and structure."}, "notes": ["These values belong to the calculated collinear order, which may well not be the real one, and another order would have others.", "The values leave out spin–orbit coupling.", "The remaining notes are on the crystal's structure and ground state.", "r²SCAN's large moments can open a gap in a chalcogenide or pnictide of Fe, Co or Ni that is really a metal, as FeSe is, though a real gap may also be over twice as wide.", "r²SCAN+rVV10 can choose the wrong magnetic order, or give one to a crystal that really has none.", "r²SCAN puts the magnetic metals Cr, Fe and Co too low in energy beside many of their compounds, so this crystal's energy above the hull may be too high."], "caution": "The crystal's structure or ground state is in some doubt; see the notes after the results.", "values": {"is_altermagnet": false, "largest_spin_moment_within_a_sphere_μB": 1.41}, "structure": {"cell": {"a": 3.934, "c": 6.931}, "sites": [["Fe", "1a", 0, 0, 0], ["Mo", "1b", "1/3", "2/3", 0.117], ["Te", "1a", 0, 0, 0.3609], ["Te", "1c", "2/3", "1/3", 0.8295]], "relaxed_in": "r²SCAN+rVV10", "starting_structure": "a calculated one from the Alexandria database"}, "ground_state": {"method": "r²SCAN+rVV10", "program": "dft", "energy_above_hull_meV_per_atom": 174, "magnetic_order": "antiferromagnetic"}, "notes_on_the_results": {"notes": ["In the calculated order, spins are opposed in 2/3 of the Fe–Fe pairs at 3.93 Å. The real crystal's pattern can be another.", "It isn't an altermagnet, since a translation takes one spin's atoms to the other's, which makes the two spins' bands the same at every k-point. None of the orders that were searched is one.", "The remaining notes are on the crystal's structure and ground state.", "In its magnetic order, a distortion strains the crystal by up to 0.9% and shifts atoms by up to 0.02 Å, which is averaged out in the structure that is given."]}}